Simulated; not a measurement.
{"step": "N2H4* → NH2NH* + H*", "covered_by": "O*, 9 in the cell, or 8.0 a nm²", "face": "Mo(110)", "about": "Part of a network of reactions for the thermal atomic layer deposition of Mo on itself. The slab was cut from the crystal at rev-vdW-DF2's lattice (a = 3.149 Å), and is 6.7 Å thick, with its lowest 50% of atoms held. In rev-vdW-DF2's tests of this slab with Cl, CO and an adatom, a finer k-mesh than the energies' moved an energy of adsorption by up to 0.03 eV (1.5%), a wider cell (where the site was the same) by 0.02 eV (0.8%), and more held layers by 0.02 eV (0.9%), where the percentages are of those energies' mean size. ", "method": "Plane-wave PAW DFT in our DFT code. rev-vdW-DF2 made the structures and vibrations, from starts that learned potentials proposed, and r²SCAN+rVV10, optB88-vdW and RPBE are single points on those structures. optB88-vdW is close kin to rev-vdW-DF2, so their agreement shows little. RPBE has no dispersion, so it binds large fragments too weakly, to the slab and to each other. A star marks what is adsorbed. Energies are electronic, with no zero-point energy unless they say so. PET-MAD ran with D3 dispersion. The slab is Mo64, with its lowest 32 atoms held, in a cell of 1.12 nm² by 22.5 Å, with a dipole correction. Its k-mesh is 2×2 shifted for structures and 3×3 for energies, which are extrapolated from a Gaussian smearing of 0.2 eV. Each energy had a search for lower electronic states. rev-vdW-DF2's also tested for a magnet, and the other methods have spin only where it found one. In a bond or a structure the slab's atoms are marked (s) and the layer's (l), and z is from the slab's highest atom under the layer alone. Atoms count as bonded within 1.22 times the sum of their covalent radii plus 0.1 Å, and hollows of different stacking aren't told apart. Wavenumbers are with the slab held still, so by the reduced mass the stretch of a bond to one of its atoms is too low, by up to about half where that atom is much the lighter. The layer is held still too, so the stretch of a heavy atom's bond to one of its light atoms can be several times too low. The layer's copies are spectators, and whatever the equation names is added to them. Every structure has that same count, which stay whole on the slab but are arranged anew, and its energy is taken against the layer alone, as its own search arranged it, which needn't be the lowest way. What is added can squeeze the spectators into the rest of a small cell, which can cost more than on a wide face at this coverage. Only a metal atom that is added, bare or in a complex, may bond to spectators, and not if one of its ligands is their like. Any other bond to one counts as another species, and so as another step. Whether such a layer would form, or last at a process's temperature, isn't tested here. Each reactant and product is at its lowest found, in a cell of its own with the whole layer.", "the_layer_alone_in_rev-vdW-DF2": {"copies_by_their_bonds": {"O to 3 Mo": 9}}, "search": "The learned potential PET-MAD began 18 scans and 40 guesses with the bonds half made, tried tops in 112 further arrangements of the spectators, and refined the lowest. DFT tried 3 of its lowest paths, and a lower one may exist. Moves between sites, of the spectators too, are taken to be faster than the step.", "known_errors": ["Against 15 barriers of small molecules on Ru, Rh, Ir and NiAl, derived from measurements (three are those of functionals that match molecular beams, one of them RPBE), the mean absolute error was 0.41 eV (46% of the mean size) in rev-vdW-DF2, 0.50 (55%) in r²SCAN+rVV10, 0.35 (39%) in optB88-vdW and 0.16 (18%) in RPBE. On average rev-vdW-DF2 put the 7 from the gas 0.56 eV (77%) too low, the 5 splittings on the surface 0.29 eV (31%) too low and the 3 recombinations 0.28 eV (22%) too high. In rev-vdW-DF2, 29 differences between them of over 0.2 eV (0.87 on average) were 58% off, and 86% had the right sign. So rev-vdW-DF2 missed our pass mark (0.2 eV and 25%, with differences under 50% off and 85% right in sign). RPBE met it. Trends between faces are barely tested. No measured case had a halogen, a precursor or a large ligand, or was on Mo or a silicide.", "That check is of clean faces. Among spectators only two values were checked, water's binding among O on Ru and CO's barrier to burning among O on Rh (with 0.44 of a layer, against the measured 0.5), and the mean absolute error was 0.18 eV (20% of the mean size) in rev-vdW-DF2, 0.33 (37%) in r²SCAN+rVV10, 0.18 (21%) in optB88-vdW and 0.27 (30%) in RPBE. These are too few for a pass.", "A lower arrangement may exist. A fragment that is no step's reactant has seldom had such a start.", "Of 161 random states and tops on covered faces, a search twice as long from another seed found one lower by over 0.1 eV for 29 (18%), by 1.12 eV at most, and only a higher one for 25. It found one for 1 of the 2 that had none.", "In 14 random cases with no spin in the narrower cells, VASP's r²SCAN+rVV10 gave the saddles' heights over their two ends within 0.008 eV of this program's on average (1.0% of their mean size), and 0.04 eV at worst."], "outcome": "The top is a saddle that was converged on DFT's forces, with a negative curvature along its mode. DFT relaxations from its two sides gave the structures before and after it. Those could stop at 0.05 eV/Å, so either may be a shelf and no true minimum.", "top_above_the_reactants_eV": {"covered": {"rev-vdW-DF2": 0.99, "r²SCAN+rVV10": 1.04, "optB88-vdW": 1.11, "RPBE": 1.17, "range": "0.18 eV, 17% of their mean size (0.12 eV without RPBE)"}, "clean": {"rev-vdW-DF2": 0.58, "r²SCAN+rVV10": 0.59, "optB88-vdW": 0.63, "RPBE": 0.69}}, "top_above_the_free_molecule_eV": {"covered": {"rev-vdW-DF2": -0.76, "r²SCAN+rVV10": -0.83, "optB88-vdW": -0.67, "RPBE": 0.38, "range": "1.21 eV, 183% of their mean size (0.16 eV without RPBE)", "signs": "differ, but only by RPBE's"}, "clean": {"rev-vdW-DF2": -1.15, "r²SCAN+rVV10": -1.29, "optB88-vdW": -1.09, "RPBE": -0.22}}, "top_above_the_products_eV": {"covered": {"rev-vdW-DF2": 1.73, "r²SCAN+rVV10": 1.88, "optB88-vdW": 1.77, "RPBE": 1.74, "range": "0.15 eV, 8% of their mean size (0.15 eV without RPBE)"}, "clean": {"rev-vdW-DF2": 1.83, "r²SCAN+rVV10": 1.93, "optB88-vdW": 1.87, "RPBE": 1.81}}, "reaction_energy_eV": {"covered": {"rev-vdW-DF2": -0.74, "r²SCAN+rVV10": -0.85, "optB88-vdW": -0.66, "RPBE": -0.58, "range": "0.27 eV, 38% of their mean size (0.19 eV without RPBE)", "signs": "agree"}, "clean": {"rev-vdW-DF2": -1.25, "r²SCAN+rVV10": -1.34, "optB88-vdW": -1.24, "RPBE": -1.12}}, "rise_of_the_top_from_the_clean_face_eV": {"rev-vdW-DF2": 0.4, "r²SCAN+rVV10": 0.46, "optB88-vdW": 0.42, "RPBE": 0.6, "range": "0.20 eV, 43% of their mean size (0.06 eV without RPBE)", "signs": "agree"}, "rates": {"about": "By transition-state theory, at kT/h over the highest in free energy of the top and the two sides, with no tunnelling, diffusion or count of equivalent paths. Where two fragments meet, a constant is per site, and is to be multiplied by both coverages. The adsorbate's atoms vibrate harmonically on a rigid slab, with imaginary modes and those under 50 cm⁻¹ raised to that, which understates the entropy of what is loosely bound. They leave out the layer's own vibrations and the entropy of its arrangements.", "°C": [200, 300, 400], "forward": {"rev-vdW-DF2_zero_point_change_to_the_top_eV": -0.16, "rev-vdW-DF2_prefactor_over_the_top_at_300_°C_per_s": "1.6e+12", "log10_rate_constant_per_s": {"rev-vdW-DF2": [3.3, 4.8, 6.0], "r²SCAN+rVV10": [2.8, 4.5, 5.6], "optB88-vdW": [2.0, 3.8, 5.1], "RPBE": [1.4, 3.3, 4.6], "range": [1.9, 1.5, 1.4], "range_without_RPBE": [1.3, 1.0, 0.9]}}, "backward": {"rev-vdW-DF2_zero_point_change_to_the_top_eV": -0.01, "rev-vdW-DF2_prefactor_over_the_top_at_300_°C_per_s": "8.6e+12", "log10_rate_constant_per_s": {"rev-vdW-DF2": [-5.4, -2.2, 0.1], "r²SCAN+rVV10": [-7.1, -3.5, -1.1], "optB88-vdW": [-5.8, -2.5, -0.2], "RPBE": [-5.6, -2.3, 0.0], "range": [1.7, 1.3, 1.2], "range_without_RPBE": [1.7, 1.3, 1.2]}}, "from_the_gas": {"about": "Of an ideal gas that is trapped at every collision, and then either leaves or takes this step, on 15 sites a nm². It assumes a free way to where the path begins, which may be a ready hole in the layer, so the real chance may be orders of magnitude lower.", "collisions_per_site_and_s_at_10_Pa": [14000.0, 13000.0, 12000.0], "log10_chance_per_collision_if_the_way_in_is_free": {"rev-vdW-DF2": [0.0, 0.0, 0.0], "r²SCAN+rVV10": [0.0, 0.0, 0.0], "optB88-vdW": [0.0, 0.0, -0.1], "RPBE": [-8.3, -7.7, -7.2], "range": [8.3, 7.7, 7.2], "range_without_RPBE": [0.0, 0.0, 0.1]}}}, "in_rev-vdW-DF2": {"apart": {"N2H4*": "N to 1 Mo (×2)", "H*": "H to 3 Mo", "NH2NH*": "N to 2 Mo; N to 1 Mo"}, "along_the_path": {"before": {"eV_against_the_top_on_the_structures_mesh": -0.7, "parting_N4–H6_Å": 1.03, "bonded": "N to 1 Mo (×2)"}, "top": {"eV_against_the_top_on_the_structures_mesh": 0.0, "parting_N4–H6_Å": 1.33, "bonded": "N to 1 Mo; N to 2 Mo; H to 1 Mo"}, "after": {"eV_against_the_top_on_the_structures_mesh": -0.96, "parting_N4–H6_Å": 2.18, "bonded": "N to 1 Mo; N to 2 Mo; H to 2 Mo"}}, "at_the_top": {"bonds_to_the_slab_Å": {"N1–Mo(s)": [2.27], "N4–Mo(s)": [2.23, 2.4], "H6–Mo(s)": [1.87]}, "own_bonds_Å": {"N1–H2": 1.03, "N1–H3": 1.03, "N1–N4": 1.44, "N4–H5": 1.03, "N4–H6": 1.33}, "bader_charge_e": -0.11, "bader_charges_e": {"N1": -0.71, "H2": 0.4, "H3": 0.43, "N4": -0.7, "H5": 0.39, "H6": 0.08}, "work_function_eV": {"the_layer_alone": 5.43, "with_it": 4.45}, "wavenumbers_cm-1": "1237i 208 251 317 347 462 629 771 953 1050 1075 1227 1277 1541 1612 3248 3262 3357", "to_the_nearest_spectators_Å": ["H3–O(l) 2.06", "H6–O(l) 2.58", "N4–O(l) 2.62"], "structure_Å": "N1 0.00 0.00 2.03; H2 0.59 -0.54 2.68; H3 -0.97 0.07 2.37; N4 0.49 1.32 1.75; H5 0.50 1.95 2.57; H6 1.66 0.82 1.38; Mo(s) 0.06 -0.71 -0.12; Mo(s) -0.76 1.87 -0.01; Mo(s) 1.83 1.84 -0.17; O(l) -2.32 0.97 1.10; O(l) 3.17 2.86 1.00; O(l) -0.46 3.67 1.07"}}, "doubts": ["The barrier to getting through the layer from the gas has no estimate here, and may be what limits this step."], "run_times": ["a search for a fragment's layers with the learned potential PET-MAD (89 atoms): 1,288 s on 16 vCPUs (AMD EPYC).", "anneals by molecular dynamics, and relaxations with a learned potential, and not DFT (73 atoms): 126 s on one shared H100.", "relaxations with a learned potential, and not DFT (73 atoms): 1 s on one shared H100.", "rev-vdW-DF2 relaxation of a slab in our DFT code, 5 runs (73 atoms): 36 to 81 s each on 16 vCPUs (AMD EPYC).", "rev-vdW-DF2 single point on a slab in our DFT code, with a search for lower electronic states, 3 runs (73 to 79 atoms): 18 to 390 s each on 16 vCPUs (AMD EPYC, Intel Xeon).", "a search for a fragment's poses with the learned potential PET-MAD (70 atoms): 176 s on 16 vCPUs (AMD EPYC).", "a search for a step's saddles with the learned potential PET-MAD, 2 runs (70 to 79 atoms): 1,137 to 1,247 s each on 16 vCPUs (AMD EPYC).", "a search for a fragment's poses among spectators with the learned potential PET-MAD (79 atoms): 188 s on 16 vCPUs (AMD EPYC).", "rev-vdW-DF2 search for a saddle and its ends in our DFT code, with the learned potential PET-MAD choosing the steps (79 atoms): 634 s on 16 vCPUs (AMD EPYC).", "r²SCAN+rVV10 single point on a slab in our DFT code, with a search for lower electronic states, 2 runs (73 to 79 atoms): 95 to 348 s each on 16 vCPUs (AMD EPYC, Intel Xeon).", "optB88-vdW single point on a slab in our DFT code, with a search for lower electronic states, 2 runs (73 to 79 atoms): 36 to 49 s each on 16 vCPUs (AMD EPYC).", "RPBE single point on a slab in our DFT code, with a search for lower electronic states, 2 runs (73 to 79 atoms): 32 to 52 s each on 16 vCPUs (AMD EPYC).", "rev-vdW-DF2 force constants of an adsorbate by finite differences in our DFT code (79 atoms): 832 s on 16 vCPUs (Intel Xeon)."]}